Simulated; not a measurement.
{"title": "Infrared bands before and after a step. First ligand exchange, on α-cristobalite SiO₂(101) with 4.9 single silanols per nm²: HfCl₄ binds at O–H and loses Cl as HCl", "sort": "first ligand exchange", "process": "Steps of this sort occur in a precursor's half-cycle of atomic layer deposition. These molecules and this surface are one of many combinations that were calculated for comparison, and need not be a working process.", "equation": "O–H* + HfCl₄ → O–HfCl₃* + HCl", "notation": "A star marks what is bound to the surface.", "surface": "α-cristobalite SiO₂(101) with 4.9 single silanols per nm²", "molecules": ["HfCl₄, hafnium tetrachloride", "HCl, hydrogen chloride"], "series": [{"series": "on several surfaces: HfCl₄ binds at X–H and loses Cl as HCl", "what_changes": "the surface", "here": "α-cristobalite SiO₂(101) with 4.9 single silanols per nm²"}, {"series": "on α-cristobalite SiO₂(101) with 4.9 single silanols per nm²: MCl₄ binds at O–H and loses Cl as HCl", "what_changes": "the central atom M", "here": "Hf"}, {"series": "on α-cristobalite SiO₂(101) with 4.9 single silanols per nm²: HfL₄ binds at O–H and loses L as HL", "what_changes": "the ligand L", "here": "Cl"}, {"series": "on α-cristobalite SiO₂(101) with 4.9 single silanols per nm²: a precursor of Hf binds at O–H and loses Cl as HCl", "what_changes": "the rest of the precursor", "here": "HfCl₄"}, {"series": "on α-cristobalite SiO₂(101) with 4.9 single silanols per nm²: HfCl₄ loses one Cl after another, the first as it arrives from the gas", "what_changes": "the number of ligands already lost", "here": 0}], "method": {"structures": "The slab was cut from the bulk crystal, with two sheets of tetrahedra. Its lowest layers are held at the bulk's places, and their cut bonds are capped with H. Its top was annealed with the learned potential PET-MAD-S 1.6, and r²SCAN+rVV10 then chose among several forms. The cell has r²SCAN+rVV10's own lattice constants. A learned potential (or in a few steps a rule) proposed the step's product, and r²SCAN+rVV10 in our DFT code relaxed it and the surface before the step. Lower forms may exist. The periodic cell is 12.86 by 12.86 Å at 99°, with about 10 Å of vacuum along z. For this record each method relaxed all but the 40 held atoms again, in that same cell, by our quasi-Newton optimiser on VASP's forces, to 0.015 eV/Å unless a doubt says otherwise.", "dft": "Plane-wave PAW DFT in VASP 6.6.1, with a cutoff of 520 eV, the Γ point alone, Gaussian smearing of 0.01 eV, a dipole correction, and no spin unless a note says so. A value is r²SCAN+rVV10's unless it names another method.", "vibrations": "Each method's force constants are from central differences of its forces, at ±0.03 Å, or ±0.015 Å for an H on C, N, O, F or another H. Only the atoms whose positions are listed move: the added and the reacting groups, some other groups whose bond to H the step stretches, shortens or turns, and some of the atoms that hold them. The others are held in place, and atoms that a translation of the slab relates share their constants.", "bands": "A band gathers nearby modes with one assignment, and gives their summed intensity and their mean wavenumber, weighted by the intensities of r²SCAN+rVV10's modes. Another method's modes, and those with every moving H replaced by D, are matched by overlap, and left out where that is poor. Modes under 300 cm⁻¹ aren't given, nor the slab's own, nor most that are dark because like groups move out of phase. A band's coupling is the kinetic energy that the held neighbours would have as free masses, as a share of its own. It's stated from 4%, where the band is less sure, and the band is left out from 8%, or from 30% for a ligand's own motion. Some that are given still lie among the slab's own phonons, and would mix with them.", "assignments": "Our code makes the assignments, by each bond's share of the potential energy and the bends' kinetic energies. Shares are rough for bends, and for bonds in a ring or a bridge, so a name with a share under half is unsure too. “On” lists a group's bonded neighbours, and a dash says nothing of a bond's order. Symmetric and antisymmetric compare a bridge's bonds to like atoms, and otherwise the like bonds of the atom that is named first. A skeletal bend changes the directions of the named atom's bonds to heavy atoms. Its share is scaled down above 1100 cm⁻¹, where such motion is mostly recoil. A group is called hydrogen-bonded if its H points towards a C, N, O or F within 2.2 Å, and weakly so within 2.6 Å. Those limits are 2.3 and 2.9 Å for a heavier chalcogen or halogen, and 1.8 and 2.05 Å for a hydride. A force constant is the Cartesian one between the bond's two atoms, along the bond, and not a valence one.", "intensities": "An intensity is the usual double-harmonic one, per mole of cells, for only the named directions of the field. The normal one is from the slope of the whole cell's dipole, so it includes the slab's screening, and is that for a field in the vacuum. That slope is found from the forces in fields of ±0.1 V/Å in PBEsol, and otherwise from the displacements. The in-plane one sums both directions, from PBEsol's Born charges by perturbation theory, with no dipole correction. These are rough on so few k-points, and what their sum misses zero by is taken off the slab's own heavy atoms. ", "anharmonicity": "“With anharmonicity” is an estimate for stretches of H, which takes each bond as a Morse oscillator whose exponent is from DFT's forces at ±0.06 Å, with one exponent for all of a carbon's H. It's rough for hydrogen-bonded groups."}, "known_errors": ["Against 27 measured bands of groups on oxides and nitrides, mostly as powders or films, r²SCAN+rVV10's wavenumbers (with anharmonicity for stretches of H, and otherwise harmonic) are a median 1.5% off, or 27 cm⁻¹, with 11 too high. 25 are within 6%, and the worst is 9% off. Of 24 differences of 20 cm⁻¹ or more between like bands, 19 have the right sign, and their median error is 60%. 2 more measured bands couldn't be matched with a calculated one. 1 hadn't finished, and couldn't turn the verdict. That missed our marks, which were a median of 2.5%, nine in ten within 6%, four signs in five, and differences to 50%.", "Intensities weren't checked on surfaces. In 21 measured bands of 8 small gases, r²SCAN+rVV10's are a median 18% off, and lie between 0.7 and 1.6 times the measured ones, which are themselves unsure by 10 to 20%.", "The former's intensities of over 10 km/mol changed by a median of under 1% (at most 87%).", "The former's intensities of over 10 km/mol changed by a median 3% (at most 25%).", "Wavenumbers are unscaled, and are for this one structure at rest, with its periodic images moving in phase. Overtones, Fermi resonances, line widths, temperature, other conformers and sites, and coupling to groups that are held are all left out."], "before_the_step": {"moving_atoms": "Si₅H₅O₅", "modes_given": "15 of 45", "bands": [{"assignment": "O–H stretch of weakly hydrogen-bonded OH on Si", "at": "O105 O106 O107", "modes": 3, "harmonic_per_cm": {"r²SCAN+rVV10": 3772, "rev-vdW-DF2": 3622, "PBEsol": 3588}, "with_anharmonicity_per_cm": 3582, "harmonic_with_D_per_cm": 2747, "bond_Å": {"r²SCAN+rVV10": 0.964, "rev-vdW-DF2": 0.976, "PBEsol": 0.979}, "force_constant_eV_per_Å2": 48.9, "hydrogen_bond": "2.55 Å from H to O"}, {"assignment": "O–H stretch of weakly hydrogen-bonded OH on Si", "at": "O97 O98", "modes": 2, "harmonic_per_cm": {"r²SCAN+rVV10": 3696, "rev-vdW-DF2": 3539, "PBEsol": 3491}, "with_anharmonicity_per_cm": 3499, "harmonic_with_D_per_cm": 2692, "bond_Å": {"r²SCAN+rVV10": 0.968, "rev-vdW-DF2": 0.981, "PBEsol": 0.985}, "force_constant_eV_per_Å2": 47.1, "hydrogen_bond": "2.30 Å from H to O"}, {"assignment": "bend of OH on Si", "at": "O97 O98", "share_percent": 59, "mixed_with": "Si–O stretch of OH on Si (22%); motion of the slab's own bonds (18%)", "modes": 2, "harmonic_per_cm": {"r²SCAN+rVV10": 983, "rev-vdW-DF2": 977, "PBEsol": 992}}, {"assignment": "Si–O stretch of OH on Si", "at": "O97 O98 O105 O106 O107", "share_percent": 52, "mixed_with": "bend of OH on Si (28%); motion of the slab's own bonds (20%)", "modes": 8, "harmonic_per_cm": {"r²SCAN+rVV10": 919, "rev-vdW-DF2": 899, "PBEsol": 910}, "range_per_cm": [890, 957], "by_field_per_cm": {"normal": 926, "in_plane": 914}, "harmonic_with_D_per_cm": 872, "bond_Å": {"r²SCAN+rVV10": 1.63, "rev-vdW-DF2": 1.644, "PBEsol": 1.641}, "force_constant_eV_per_Å2": 26.3}], "strongest_left_out_for_their_coupling": ["torsion of OH on Si"], "agreement": "rev-vdW-DF2's wavenumbers lie a mean 2.8% below r²SCAN+rVV10's, and it agrees on the order of 2 of 2 pairs of bands 20 to 200 cm⁻¹ apart. PBEsol's wavenumbers lie a mean 2.6% below r²SCAN+rVV10's, and it agrees on the order of 2 of 2 pairs of bands 20 to 200 cm⁻¹ apart."}, "after_the_step": {"moving_atoms": "HfSi₅H₄O₅Cl₃", "modes_given": "14 of 54", "bands": [{"assignment": "O–H stretch of weakly hydrogen-bonded OH on Si", "at": "O97 O107", "modes": 2, "harmonic_per_cm": {"r²SCAN+rVV10": 3780, "rev-vdW-DF2": 3644, "PBEsol": 3598}, "range_per_cm": [3777, 3783], "with_anharmonicity_per_cm": 3589, "harmonic_with_D_per_cm": 2754, "bond_Å": {"r²SCAN+rVV10": 0.963, "rev-vdW-DF2": 0.974, "PBEsol": 0.978}, "force_constant_eV_per_Å2": 49.1, "hydrogen_bond": "2.54 Å from H to Cl or O"}, {"assignment": "O–H stretch of hydrogen-bonded OH on Si", "at": "O106", "modes": 1, "harmonic_per_cm": {"r²SCAN+rVV10": 3634, "rev-vdW-DF2": 3487, "PBEsol": 3441}, "with_anharmonicity_per_cm": 3417, "harmonic_with_D_per_cm": 2647, "bond_Å": {"r²SCAN+rVV10": 0.969, "rev-vdW-DF2": 0.981, "PBEsol": 0.985}, "force_constant_eV_per_Å2": 45.3, "hydrogen_bond": "2.26 Å from H to Cl"}, {"assignment": "O–H stretch of hydrogen-bonded OH on Hf and Si", "at": "O105", "modes": 1, "harmonic_per_cm": {"r²SCAN+rVV10": 3537, "rev-vdW-DF2": 3392, "PBEsol": 3267}, "with_anharmonicity_per_cm": 3326, "harmonic_with_D_per_cm": 2576, "normal_intensity_km_per_mol": {"r²SCAN+rVV10": 0.1, "rev-vdW-DF2": 0.4, "PBEsol": 1.7}, "bond_Å": {"r²SCAN+rVV10": 0.978, "rev-vdW-DF2": 0.99, "PBEsol": 0.998}, "force_constant_eV_per_Å2": 42.9, "hydrogen_bond": "2.15 Å from H to O"}, {"assignment": "bend of OH on Hf and Si", "at": "O105", "modes": 1, "harmonic_per_cm": {"r²SCAN+rVV10": 1136, "rev-vdW-DF2": 1124, "PBEsol": 1152}, "harmonic_with_D_per_cm": 870}, {"assignment": "Si–O stretch of O on Hf and Si", "at": "O98", "share_percent": 53, "mixed_with": "Hf–O stretch of O on Hf and Si (26%)", "modes": 1, "harmonic_per_cm": {"r²SCAN+rVV10": 1031, "rev-vdW-DF2": 999, "PBEsol": 1010}, "harmonic_with_D_per_cm": 1033, "bond_Å": {"r²SCAN+rVV10": 1.62, "rev-vdW-DF2": 1.631, "PBEsol": 1.629}, "force_constant_eV_per_Å2": 23.5}, {"assignment": "Si–O stretch of OH on Si", "at": "O106 O107", "share_percent": 71, "mixed_with": "motion of the slab's own bonds (19%)", "modes": 2, "harmonic_per_cm": {"r²SCAN+rVV10": 983, "rev-vdW-DF2": 957, "PBEsol": 970}, "range_per_cm": [967, 988], "by_field_per_cm": {"normal": 973, "in_plane": 984}, "harmonic_with_D_per_cm": 959, "bond_Å": {"r²SCAN+rVV10": 1.615, "rev-vdW-DF2": 1.629, "PBEsol": 1.623}, "force_constant_eV_per_Å2": 28.7}, {"assignment": "Si–O stretch of OH on Si", "at": "O97", "share_percent": 73, "mixed_with": "motion of the slab's own bonds (19%)", "modes": 1, "harmonic_per_cm": {"r²SCAN+rVV10": 929, "rev-vdW-DF2": 903, "PBEsol": 911}, "harmonic_with_D_per_cm": 908, "bond_Å": {"r²SCAN+rVV10": 1.634, "rev-vdW-DF2": 1.647, "PBEsol": 1.643}, "force_constant_eV_per_Å2": 25.3}, {"assignment": "bend of OH on Si", "at": "O106", "share_percent": 58, "mixed_with": "Si–O stretch of OH on Si (26%)", "modes": 1, "harmonic_per_cm": {"r²SCAN+rVV10": 910, "rev-vdW-DF2": 895, "PBEsol": 906}}, {"assignment": "bend of OH on Si", "at": "O97 O107", "share_percent": 66, "mixed_with": "motion of the slab's own bonds (16%); Si–O stretch of OH on Si (16%)", "coupling_percent": 5, "modes": 2, "harmonic_per_cm": {"r²SCAN+rVV10": 863, "rev-vdW-DF2": 847, "PBEsol": 847}, "range_per_cm": [858, 875], "by_field_per_cm": {"normal": 874, "in_plane": 861}}, {"assignment": "Si–O stretch of OH on Hf and Si", "at": "O105", "coupling_percent": 4, "modes": 1, "harmonic_per_cm": {"r²SCAN+rVV10": 829, "rev-vdW-DF2": 799, "PBEsol": 807}, "harmonic_with_D_per_cm": 809, "bond_Å": {"r²SCAN+rVV10": 1.675, "rev-vdW-DF2": 1.688, "PBEsol": 1.685}, "force_constant_eV_per_Å2": 18.7}, {"assignment": "torsion of OH on Si", "at": "O106", "modes": 1, "harmonic_per_cm": {"r²SCAN+rVV10": 506, "rev-vdW-DF2": 501, "PBEsol": 529}, "harmonic_with_D_per_cm": 368}], "strongest_left_out_for_their_coupling": ["torsion of OH on Si", "skeletal bend at Hf on three Cl and two O", "Hf–Cl stretch of Cl on Hf", "bend of OH on Hf and Si", "antisymmetric Hf–Cl stretch of Cl on Hf"], "agreement": "rev-vdW-DF2's wavenumbers lie a mean 2.7% below r²SCAN+rVV10's, and it agrees on the order of 17 of 17 pairs of bands 20 to 200 cm⁻¹ apart. PBEsol's wavenumbers lie a mean 2.0% below r²SCAN+rVV10's, and it agrees on the order of 17 of 17 pairs of bands 20 to 200 cm⁻¹ apart."}, "difference_spectrum": {"about": "r²SCAN+rVV10's harmonic spectrum of the moving groups alone, after the step less before, for a field along the normal, with Gaussian lines 20 cm⁻¹ wide at half height. These are its largest peaks above 1080 cm⁻¹ that come from the bands given, each as the km/mol of one line of the same height. A band that only shifts makes a loss beside a gain, though one of the two can be too low or too weak to be listed. Gases aren't included. Nor are any groups that were held, whose intensities can change by as much or more, as an adsorbate screens or turns them.", "peaks": [{"per_cm": 3777, "mostly": "O–H stretch of weakly hydrogen-bonded OH on Si"}, {"per_cm": 3696, "mostly": "O–H stretch of weakly hydrogen-bonded OH on Si"}, {"per_cm": 3634, "mostly": "O–H stretch of hydrogen-bonded OH on Si"}, {"per_cm": 1136, "mostly": "bend of OH on Hf and Si"}], "held_groups": "By PBEsol's forces in fields of ±0.1 V/Å, and with each bond as a local mode, the held bonds' stretches' summed normal intensity goes from 23 to 30 km/mol for 3 O–H."}, "run_times": ["r²SCAN+rVV10 relaxation in VASP, after a rough warm-up in PBEsol, 2 runs (112 to 115 atoms): 509 to 1,047 s each on 32 vCPUs (AMD EPYC).", "r²SCAN+rVV10 force constants and dipole derivatives by finite differences in VASP, after a rough warm-up in PBEsol, 10 runs (112 to 115 atoms): 1,091 to 10,712 s each on 32 vCPUs (AMD EPYC, Intel Xeon).", "rev-vdW-DF2 relaxation in VASP, after a rough warm-up in PBEsol, 2 runs (112 to 115 atoms): 1,349 to 2,046 s each on 16 vCPUs (AMD EPYC, Intel Xeon).", "rev-vdW-DF2 force constants and dipole derivatives by finite differences in VASP, after a rough warm-up in PBEsol, 8 runs (112 to 115 atoms): 891 to 8,513 s each on 16 vCPUs (AMD EPYC, Intel Xeon).", "PBEsol relaxation in VASP, after a rough warm-up in PBEsol, 2 runs (112 to 115 atoms): 649 to 1,551 s each on 16 vCPUs (AMD EPYC).", "PBEsol force constants and dipole derivatives by finite differences in VASP, after a rough warm-up in PBEsol, 8 runs (112 to 115 atoms): 567 to 4,594 s each on 16 vCPUs (AMD EPYC).", "PBEsol Born charges by perturbation theory in VASP, after a rough warm-up in PBEsol, 2 runs (112 to 115 atoms): 2,656 to 13,859 s each on 16 vCPUs (AMD EPYC, Intel Xeon).", "PBEsol forces in two fields along the normal in VASP, after a rough warm-up in PBEsol, 2 runs (112 to 115 atoms): 276 to 295 s each on 16 vCPUs (AMD EPYC)."]}